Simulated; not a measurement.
{"formula": "Ni3Ir", "space_group": "Imm2", "property": "orbital make-up of the electronic states", "method": {"name": "r²SCAN, with Löwdin's projections of the states", "program": "our DFT code", "known_error": "In our tests on 61 crystals, our DFT code and VASP agreed within 0.05 eV on a centre and 1 point on a share nine times in ten, but another choice of orbitals often changes a share by 10 to 60% of itself, and typically moves a centre by 0.1 eV, or by 0.3 for an early metal's d and 0.7 for a metal's p."}, "notes": ["Our DFT code projects the states on free atoms' orbitals, made orthogonal by Löwdin's method, and our own script averages over energy, so counts and shares are approximate.", "A shell's centre is the mean energy of the middle 80% of its filled states, over all its element's atoms, and its marks are the means around their 10% and 90% points. Its count includes its share of the bonds, so a formally empty shell has one too.", "Energies are from the Fermi level, and states are counted down to −12 eV. A shell may have gaps between its marks, so its centre is a mean and needn't be a level. Weight in a distant band can pull a mark far out, and the centre too.", "Densities of states are of both spins, and are converged to about 5%, except beside narrow peaks and in dips. Those at the Fermi level are averaged over about 0.1 eV, so beside a steep edge they take in its tail.", "The rest of the states lies in shells that aren't named, such as most elements' outer s, or in no orbital, as between the atoms. Most metals' empty p shells aren't projected on, so their neighbours' counts and shares take in part of that weight.", "These states are calculated without spin–orbit coupling, which would split Ir 5d.", "The remaining notes are on the crystal's structure and ground state.", "r²SCAN can give a metal moments that are too large, or that the real one lacks, and can choose the wrong order."], "values": {"filled_shells": {"Ni 3d": {"electrons_per_atom": 8.8, "centre_eV": -2.22, "lower_mark_eV": -4.4, "upper_mark_eV": -0.6}, "Ir 5d": {"electrons_per_atom": 8.0, "centre_eV": -3.83, "lower_mark_eV": -6.1, "upper_mark_eV": -0.8}}, "states_at_the_fermi_level_per_eV_per_atom": 1.31, "mean_states_per_eV_per_atom_in_ranges_from_the_fermi_level": {"−1.5 to 0 eV": 1.69, "−0.3 to 0 eV": 1.43, "0 to 0.3 eV": 1.17, "0 to 1.5 eV": 0.76}, "shares_at_the_fermi_level_percent": {"Ni 3d": 76, "Ir 5d": 19, "the rest": 5}, "states_at_the_fermi_level_per_eV_per_atom_of_its_element": {"Ni 3d": 1.33, "Ir 5d": 1.01}}, "structure": {"cell": {"a": 2.59, "b": 8.237, "c": 4.368}, "sites": [["Ni", "2a", 0, 0, 0], ["Ni", "4d", 0, 0.2517, 0.3409], ["Ir", "2b", 0, 0.5, 0.9973]], "relaxed_in": "r²SCAN", "starting_structure": "a calculated one from the Alexandria database"}, "ground_state": {"method": "r²SCAN", "program": "our DFT code", "energy_above_hull_meV_per_atom": 48, "magnetic_order": "ferromagnetic"}, "notes_on_the_results": {"notes": ["Within 1.5 eV of the Fermi level the density of states, per eV and atom and averaged over about 0.1 eV, is highest (2.28) at −1.25 eV. Within 1.5 eV of the Fermi level it is lowest (0.32) at the upper end of that range.", "The remaining notes are on the crystal's structure and ground state.", "Another structure of this formula, one from Alexandria in space group Pnma, lies 34 meV per atom below the crystal."]}, "run_times": {"this_property": ["Our DFT code, r²SCAN single point with density of states (4 atoms, 14×14×14 k-mesh, 26×26×26 k-mesh for the density of states, spin-polarised): 2.5 min on 16 vCPUs (Intel Xeon)."]}}